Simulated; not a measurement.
{"property": "core-level binding energies and their shifts (XPS)", "surface": "hydroxylated MgO(111), with 13.1 bridging OH per nm²", "species": "SiH2Cl2 (dichlorosilane), after a reaction on the surface. It is split into SiH2 (bonded to the surface's O) and 2 × Cl (with no bond to the surface). Within the adsorbate 2 Si–Cl bonds opened.", "structure_from": "r²SCAN+rVV10 in our DFT code relaxed it, after a search with a learned potential. That search was for the whole adsorbate and met this product on the way, so other products may lie lower, and the barrier to it wasn't calculated. In that functional it lies at -1.00 eV from the clean slab and the free adsorbate.", "series": ["Core levels of the products of the adsorption of the chlorosilanes on hydroxylated MgO(111), with 13.1 bridging OH per nm², changing the number of Cl", "Core levels of the products of the adsorption of SiH2Cl2 on hydroxylated crystalline oxides, changing the oxide"], "slab": "The slab was cut from the bulk crystal, with 3 layers of Mg, of which the lowest is held. Both its outer planes are of OH. Here its cell has 26 H, 48 O, 36 Mg, Si and 2 Cl in all, on 0.91 nm², which makes 1.09 of the added species per nm².", "definition": "A binding energy is the energy that takes one electron out of that atom's core shell, with the other electrons relaxed and the nuclei held, as in the main line of an X-ray photoelectron spectrum (XPS). It counts from the clean face's vacuum level, with the substrate's own lines held where they are on the clean face, as spectra are aligned in practice. A measured spectrum counts from the sample's Fermi level, and so lies several eV lower, so it's the distances between the lines here, the substrate's included, that compare with one. A shift is this line less the other, so that a positive one is a higher binding energy. Its initial-state part is the change in the depth of the shell's Kohn–Sham level without a hole, and its final-state part is the rest, which is negative where the hole is better screened. Satellites, multiplets and vibrations are left out.", "method": "Plane-wave PAW DFT in VASP 6.6.1, in r²SCAN, HSE06 and PBEsol, all on that one structure, with a cutoff of 450 eV, real-space projectors, Gaussian smearing of 0.05 eV, the Γ point, and the Coulomb kernel cut off across the vacuum. The PAW files are H, O, Mg_GW, Si_GW and Cl_GW. Each energy is the difference of two self-consistent total energies, with and without the hole (ΔSCF). The hole is spherical and has no spin, and the rest of the core is frozen. The runs have no spin. The electron leaves the slab. Our own classical correction turns the thin slab, with a hole in every cell, into a thick solid with one hole. It treats the hole as a charge in a layered dielectric (after Komsa and Pasquarello, Phys. Rev. Lett. 110, 095505, 2013), whose permittivity is the slab's own answer to a field in r²SCAN. With a hole the bands' fillings are held, with few or no empty bands, so VASP's warnings of too few bands and of their order are expected. The energy is minimised until a step gains under 3 meV, or for at most 16 steps (twice, if those still gain over 30), in PBEsol from the ground state's orbitals, and then in each other functional from the last one's. That aims at the state which grows out of the ground state, though where the hole pulls an empty level down, electrons can drift into it. Charges are Bader's, from critic2, and count the hole's own. They're only a rough guide to a shift, since a hole makes its atom's basin swell, and the border between two atoms of one element moves easily. So a species' gain of Bader electrons overstates what the hole draws from the slab, most of all where its atom is bonded to the surface. A bond here is a distance within about 0.4 Å of the sum of two covalent radii. For H that is 0.3 Å, so a line's fragment may be named without an H that bridges to the surface.", "scale": "The calculation gives only differences, so each functional is made to match one measured line of each element, which no shift depends on: Si 2p3/2 at 107.1 eV in SiH4 gas (our estimate from the 107.3 eV that Ozaki et al., 2016 give for Si 2p, which we take for the doublet's centre); Cl 2p3/2 at 207.39 eV in HCl gas (as given by Beach, 1985); O 1s at 539.9 eV in H2O gas (as given by Ozaki et al., 2016); Mg 2p3/2 at 49.5 eV from the Fermi level in magnesium (as given by the X-Ray Data Booklet), with HSE06 made to match r²SCAN on MgCp2 gas instead. ", "known_errors": "Our lab check was on OH, water and small molecules on oxides, half of them on TiO₂. r²SCAN missed 14 measured shifts between two lines of one element in one sample by 0.30 eV on average, or 11% of their mean size (HSE06 by 0.31 eV and PBEsol by 0.29 eV), and by 1.1 at most, and had the right sign in 14 of the 14 of 0.2 eV or more. It missed 4 distances between lines of unlike elements by 0.34 eV on average, or 0.16% (HSE06 by 0.26 eV and PBEsol by 0.53 eV), and by 0.5 at most. That met our own marks. It had no case like this one, with such a species on this sort of substrate, so these values' errors may be larger. The scale of Mg is set in a metallic crystal, and carries over to other materials less well. On such scales r²SCAN's binding energies of gases were off from measurements by -0.1 to +0.1 eV for Sn, -1.2 to -0.3 eV for Ti, -1.1 to -0.3 eV for Cr, +0.3 to +0.4 eV for Fe and +0.2 to +0.9 eV for Co (at most 0.3%), and no other element was tested. A distance between such a line and another element's has that error too, and shifts between like compounds should be surer. On the molecules by which we chose the PAW files, r²SCAN's shifts differed on average from those of all-electron PySCF, whose whole core relaxes, by 0.18 eV for Si (7%; 6 molecules; 0.11 eV in the final-state part alone), 0.09 eV for Cl (3%; 7 molecules; 0.03 eV in the final-state part alone), 0.03 eV for O (2%; 8 molecules; 0.05 eV in the final-state part alone) and 0.29 eV for Mg (12%; 4 molecules; 0.07 eV in the final-state part alone). In tests on a few insulators and semiconductors, a line moved by 0.03 eV on average and 0.16 at most with the holes twice as far apart, at the same coverage (21 holes, in PBEsol); by 0.03 eV on average and 0.10 at most with a thicker slab (9 holes, in PBEsol); by 0.01 eV on average and 0.08 at most with a finer k-mesh (15 holes, in PBEsol); by 0.03 eV on average and 0.13 at most with a cutoff of 600 eV and exact projectors (9 holes, in r²SCAN). Between our thin slabs of one compound, the distance of the substrate's own lines from each other varies by up to about 0.4 eV (0.7 in SrTiO₃). No shift of a surface species from a free molecule was checked against measurements, and such a one also has the error of the face's vacuum level. The lines are for this coverage, and include the field of the species in the other cells. In three PBEsol tests outside metals, a quarter of the coverage moved a line by 0.14 to 0.37 eV, or 14 to 27% of the species' change to the vacuum level. A line also depends on its structure: bonds 0.02 Å shorter moved one molecule's Hf 4f by 0.22 eV.", "substrate": {"about": "Its own lines are of a hole on one atom near the clean slab's middle, which is only 3 Å under its outermost atoms, moved by their initial-state shifts to the mean of that element's atoms there.", "binding_energy_eV": {"Mg 2p3/2": {"r²SCAN": 51.51, "HSE06": 51.55, "PBEsol": 51.35}, "O 1s": {"r²SCAN": 532.23, "HSE06": 532.09, "PBEsol": 532.36}}, "electronic_permittivity_in_the_slab's_middle_in_r²SCAN": 2.9, "change_of_the_vacuum_level_from_the_clean_face's_in_r²SCAN_eV": 3.69}, "lines": [{"line": "Si 2p3/2", "atom": "Si1", "which_is": "Si in SiH2, bonded to 2 H, and to 2 O of the surface", "atoms_like_it_with_itself": 1, "bond_lengths_ang": {"H": [1.46, 1.47], "surface O": [1.69, 1.69]}, "height_over_the_clean_face's_outermost_heavy_atom_ang": 1.5, "binding_energy_eV": {"r²SCAN": 104.76, "HSE06": 104.75, "PBEsol": 104.62}, "shifts": [{"from": "free SiH2Cl2's Si bonded to 2 H and 2 Cl", "eV": {"r²SCAN": -4.08, "HSE06": -4.13, "PBEsol": -4.11}, "initial-state_part_in_r²SCAN_eV": -3.17, "final-state_part_in_r²SCAN_eV": -0.91}], "in_r²SCAN": {"bader_charge_without_and_with_the_hole_e": [2.89, 2.45], "species'_gain_of_bader_electrons_with_the_hole": 0.38, "correction_for_the_hole's_images_already_included_eV": 3.32}}, {"line": "Cl 2p3/2", "atom": "Cl2", "which_is": "Cl (which has no bond to the surface)", "atoms_like_it_with_itself": 2, "hydrogen_bonds": ["accepted from O, 2.56 Å from the H", "accepted from O, 2.15 Å from the H", "accepted from O, 1.72 Å from the H"], "height_over_the_clean_face's_outermost_heavy_atom_ang": 2.5, "binding_energy_eV": {"r²SCAN": 200.14, "HSE06": 200.03, "PBEsol": 200.29}, "shifts": [{"from": "free SiH2Cl2's Cl bonded to Si", "eV": {"r²SCAN": -6.32, "HSE06": -6.41, "PBEsol": -6.16}, "initial-state_part_in_r²SCAN_eV": -5.05, "final-state_part_in_r²SCAN_eV": -1.27}], "in_r²SCAN": {"bader_charge_without_and_with_the_hole_e": [-0.71, 0.06], "species'_gain_of_bader_electrons_with_the_hole": 0.2, "correction_for_the_hole's_images_already_included_eV": 3.44}}, {"line": "O 1s", "atom": "O3", "which_is": "surface O bonded to H and 2 Mg, and to Si of the species", "atoms_like_it_with_itself": 2, "bond_lengths_ang": {"H": [1.09], "Mg": [2.2, 2.22], "species Si": [1.69]}, "hydrogen_bonds": ["donated to Cl, 1.73 Å from the H"], "height_over_the_clean_face's_outermost_heavy_atom_ang": 0.3, "binding_energy_eV": {"r²SCAN": 535.01, "HSE06": 534.87, "PBEsol": 534.97}, "shifts": [{"from": "the substrate's own line", "eV": {"r²SCAN": 2.78, "HSE06": 2.79, "PBEsol": 2.61}, "initial-state_part_in_r²SCAN_eV": 2.56, "final-state_part_in_r²SCAN_eV": 0.22}], "in_r²SCAN": {"bader_charge_without_and_with_the_hole_e": [-1.56, -0.92], "correction_for_the_hole's_images_already_included_eV": 3.24}}], "agreement_of_the_functionals": {"shifts_whose_sign_they_agree_on": 3, "shifts_whose_sign_they_disagree_on": 0, "their_mean_span": "0.16 eV, or 4% of the shifts' mean size"}, "clean_face's_top_atoms'_binding_energies_in_r²SCAN_eV": ["O bonded to H and 3 Mg, 0.0 Å deep: 534.41", "O bonded to 6 Mg, 2.3 Å deep: 532.23"], "structure": {"about": "In Å, with z along the outward normal. The atoms with lines are numbered, and the rest of the species and the slab's nearest atoms follow.", "cell_ang": [[10.276, 0.0, 0.0], [-5.138, 8.899, 0.0], [0.0, 0.0, 21.0]], "atoms": ["Si1 0.00 0.00 0.00", "Cl2 0.47 -2.93 1.09", "O3 0.03 1.28 -1.11", "H 1.22 0.00 0.81", "H -1.21 0.00 0.83", "Cl 0.48 2.93 1.09", "H 0.21 2.08 -0.39", "O 0.03 -1.28 -1.11", "H 0.21 -2.08 -0.39", "H 2.68 0.00 -0.55", "H -2.66 0.00 -0.54", "H 0.16 4.28 -0.56", "H 0.16 -4.28 -0.56", "Mg -1.65 1.49 -2.51", "Mg 1.02 0.00 -2.64", "Mg 0.98 3.03 -2.60", "H 2.45 3.00 -0.53", "H 2.45 -3.00 -0.53", "O -2.48 0.00 -1.48", "O 2.64 0.00 -1.51", "O -0.74 0.00 -3.68", "O 0.10 4.42 -1.52", "O 0.10 -4.42 -1.52", "O -2.45 2.96 -1.46", "H -2.40 3.03 -0.50", "O 2.61 2.94 -1.48", "O 1.79 1.49 -3.75", "O -0.74 2.93 -3.73", "H -2.40 -3.03 -0.50", "O 2.61 -2.94 -1.48"]}, "run_times": ["the ground state of a slab in VASP, in PBEsol and then r²SCAN and then HSE06, with its answer to a field (113 atoms): 591 s on 16 vCPUs (AMD EPYC).", "a core hole of a slab in VASP, in PBEsol and then r²SCAN and then HSE06, 3 runs (113 atoms): 239 to 312 s each on 16 vCPUs (AMD EPYC, Intel Xeon)."]}